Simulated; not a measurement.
{"formula": "NbRhGe", "space_group": "F-43m", "property": "point defect", "of": {"defect": "interstitial H"}, "method": {"name": "DD-RSH-CAM supercell at one k-point, with the atoms held where r²SCAN left them after a search in PBEsol, and corrected for its size", "program": "VASP 6.6.1, with our DFT code for the band gap and the permittivities, and pydefect 0.10.1 for the correction", "known_error": "Hydrogen's levels were 0.13 eV from measured ones on average in eight semiconductors."}, "notes": ["Charges from +1 to −1 were calculated, in a supercell of 48 atoms whose images lie 10.3 Å apart. There, at one mean-value k-point, away from Γ, VASP relaxed twelve defect structures with PBEsol, and then, with r²SCAN, the best at each charge that the defect held. A relaxation stops, often at its first step in the second functional, once it is predicted to gain under 4 meV more in the first or 8 meV in the second, and that gain is counted. One that runs out of steps may have up to 50 meV left. The size correction (after Kumagai and Oba) uses a static permittivity of 29.", "VASP then ran DD-RSH-CAM on four of the defect's structures and on the perfect cell, with the atoms held. Those are the states that were stable in r²SCAN or might become so, and the hybrid hasn't tested any other charge. The valence-band top is the perfect cell's highest level, moved by r²SCAN's step from its k-point to the true top, and the gap of 1.1 eV is DD-RSH-CAM's by our DFT code. DD-RSH-CAM's share of exact exchange falls from 100% at short range to 5% at long range, which is the inverse of the crystal's electronic permittivity, and is half way between at 0.3 Å. Where a band edge is made of d levels whose shell isn't full, DD-RSH-CAM's gap can be far too wide: by 1 to 3 eV in the monoxides from MnO to NiO (Liu et al., 2020, J. Phys.: Condens. Matter 32, 015502). In our tests it is 0.7 eV too wide in TiO₂, whose shell is empty, and in LiCoO₂, whose cobalt has no moment, it is 6.5 eV where HSE06 gives 4.2.", "This method can miss carriers that trap themselves on low-spin Co in its oxides, so it may miss one on Rh here, and a shallow level may in truth be deep.", "Only its likeliest places were calculated, so a lower one may have been missed. Only the nearest neighbours are listed, so longer bonds may be left out.", "A shallow level's depth isn't the hybrid's own, since the model takes its mass and permittivity from the study in r²SCAN.", "The remaining notes are on the crystal's structure and ground state.", "In an intermetallic compound, boride, carbide or silicide of a transition metal, the gap in r²SCAN can be too wide as well as too narrow."], "caution": "Some of these results are doubtful; see the notes after them.", "structure": {"cell": {"a": 5.94}, "sites": [["Nb", "4a", 0, 0, 0], ["Rh", "4c", 0.25, 0.25, 0.25], ["Ge", "4b", 0.5, 0.5, 0.5]], "relaxed_in": "r²SCAN", "starting_structure": "a guess, made by putting other elements into a known structure and scaling its cell"}, "values": {"host_band_gap_eV": 1.06, "stable_charges": [1, 0], "transition_levels": [{"charges": "+1/0", "above_valence_band_eV": 1.06, "below_conduction_band_eV": 0.0, "kind": "shallow donor"}]}, "ground_state": {"method": "r²SCAN", "program": "our DFT code", "energy_above_hull_meV_per_atom": 7, "magnetic_order": "none"}, "notes_on_the_results": {"notes": ["As the Fermi level rises through the gap, the defect's charge goes from +1 to 0. (+1/0) is shallow: no deeper state of its electron was found, and a hydrogen-like model with a calculated band mass of 0.24 free-electron masses binds it by under 0.01 eV. No negative state was found to be stable in the gap (though the crossing (+1/−1) lies only 0.02 eV inside the conduction band).", "Counting from the valence-band top, the study from r²SCAN's energies, in HSE06's gap of 1.3 eV, has (+1/0) shallow, under 0.01 eV from the conduction-band bottom by a hydrogen-like model.", "At a charge of +1, it has 1 Rh at 1.66 Å.", "These further numbers aren't settled. Another state at a charge of 0 isn't counted, since some of the charge is in a band. If it is counted, then by DD-RSH-CAM's own states, at +1, 0 and −1, (+1/0) lies 0.09 eV inside the conduction band. The energy of so spread an electron depends on the cell. At its one k-point, the perfect crystal's lowest empty level lies 0.30 eV above the conduction-band bottom, and the electron gains up to 0.10 eV by exchange with itself.", "The remaining notes are on the crystal's structure and ground state.", "The crystal lies 7 meV per atom above another structure of this formula, one from the Materials Project in space group Pnma."]}, "run_times": {"this_property": ["Our DFT code, r²SCAN DFPT permittivity and Born charges with their ground state (3 atoms, 432 k-points, 1,024-point k-mesh for the density and further k-points of its own for the field's response): 26 s on 4 vCPUs (AMD EPYC).", "Our DFT code, RPA@r²SCAN dielectric matrix at one q-point with its ground state (3 atoms, 2×2×2 k-mesh, 470 empty bands, 150 eV screening cutoff): 3 s on 4 vCPUs (AMD EPYC).", "Our DFT code, DD-RSH-CAM single point (3 atoms, 7×7×7 k-mesh): 16 s on 16 vCPUs (Intel Xeon).", "Our DFT code, DD-RSH-CAM's screened stand-in single point with band energies (3 atoms, 7×7×7 k-mesh, bands at 3 k-points): 36 s on 16 vCPUs (Intel Xeon).", "Our DFT code, r²SCAN single point (3 atoms, 6×6×6 k-mesh): 5 s on 4 vCPUs (Intel Xeon).", "Our DFT code, HSE06 single point with band energies (3 atoms, 7×7×7 k-mesh, bands at 3 k-points): 23 s on 16 vCPUs (Intel Xeon).", "Our DFT code, r²SCAN single point with band energies (3 atoms, 7×7×7 k-mesh, bands at 4 k-points): 6 s on 4 vCPUs (Intel Xeon).", "Our DFT code, r²SCAN DFPT Γ-point phonons, permittivity and Born charges with their ground state (3 atoms, 432 k-points, 1,024-point k-mesh for the density and further k-points of its own for the field's response): 32 s on 4 vCPUs (Intel Xeon).", "pydefect, finite-size charge corrections, 14 runs: 2 to 3 s each on 4 vCPUs (AMD EPYC), summing to 30 s.", "Its runs, timed or not, include those on the perfect crystal, and the semilocal search for the defect's structures."]}}